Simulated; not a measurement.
{"formula": "C13H10Cl2O3", "space_group": "P-1", "property": "refractive index and optical absorption", "method": {"name": "r²SCAN+rVV10 by independent particles, moved to HSE06's gap, without excitons, local fields, phonons or spin–orbit coupling", "program": "dft", "known_error": "In our tests on three crystals of molecules or rare-gas atoms the refractive index was 6 to 9% too high, partly because their relaxed cells are denser than the measured ones."}, "notes": ["Local fields, which are strong in a molecule or a molecular ion, would lower the index most along its bonds, and can halve the birefringence, though they hardly changed a carbonate's.", "The onsets rest on HSE06's gap, which is too narrow in such crystals, and leave out excitons, which lower a real edge and so take back much of that error, or reverse it. In our two tests, that gap lay 0.3 and 0.4 eV above the measured edge of absorption.", "Coordinates of k are in the reciprocal axes of the conventional cell.", "The remaining notes are on the crystal's structure and ground state.", "In a crystal of molecules, the gap in r²SCAN+rVV10 was typically 35 to 45% narrower than by G₀W₀ in our tests."], "values": {"refractive_index_at_long_wavelengths": 1.8, "electronic_permittivity": 3.24, "refractive_index_at_589_nm": 1.86, "refractive_index_at_589_nm_by_polarisation": {"at 38° from b": 1.57, "at 26° from a": 1.95, "at 19° from c": 2.03}, "birefringence_at_long_wavelengths": 0.38, "birefringence_at_589_nm": 0.456, "abbe_number": 17, "onset_of_direct_absorption_at_1_per_μm_eV": 3.85, "onset_above_band_gap_eV": 0.02, "onset_of_direct_absorption_at_10_per_μm_eV": 3.88, "direct_absorption_at_589_nm_per_μm": 0, "efficiency_of_an_ideal_solar_cell_0.5_μm_thick_by_direct_absorption_percent": 0.2}, "structure": {"cell": {"a": 7.818, "b": 8.374, "c": 9.667, "alpha": 82.06, "beta": 71.33, "gamma": 78.66}, "sites": [["C", "2i", 0.032, 0.225, 0.3858], ["C", "2i", 0.1155, 0.304, 0.0501], ["C", "2i", 0.1133, 0.6615, 0.5075], ["C", "2i", 0.187, 0.312, 0.2921], ["C", "2i", 0.2073, 0.3422, 0.1383], ["C", "2i", 0.1979, 0.3694, 0.9072], ["C", "2i", 0.2517, 0.8436, 0.2822], ["C", "2i", 0.2616, 0.7558, 0.4135], ["C", "2i", 0.3352, 0.4427, 0.9161], ["C", "2i", 0.3791, 0.9422, 0.202], ["C", "2i", 0.4098, 0.7659, 0.4609], ["C", "2i", 0.4605, 0.1366, 0.6163], ["C", "2i", 0.4796, 0.047, 0.744], ["H", "2i", 0.0019, 0.2375, 0.0849], ["H", "2i", 0.0332, 0.8234, 0.6802], ["H", "2i", 0.0483, 0.6199, 0.4373], ["H", "2i", 0.0894, 0.1225, 0.4496], ["H", "2i", 0.1602, 0.3688, 0.8095], ["H", "2i", 0.2416, 0.4429, 0.5222], ["H", "2i", 0.3477, 0.129, 0.5768], ["H", "2i", 0.3654, 0.0105, 0.1018], ["H", "2i", 0.4353, 0.5076, 0.8365], ["H", "2i", 0.4217, 0.6966, 0.5617], ["O", "2i", 0.1823, 0.5267, 0.591], ["O", "2i", 0.2912, 0.3561, 0.3469], ["O", "2i", 0.343, 0.4272, 0.0546], ["Cl", "2i", 0.0694, 0.8395, 0.2169], ["Cl", "2i", 0.3255, 0.9177, 0.8405]], "relaxed_in": "r²SCAN+rVV10", "starting_structure": "a measured one from the Crystallography Open Database"}, "ground_state": {"method": "r²SCAN+rVV10", "program": "dft", "energy_above_hull_meV_per_atom": 273, "magnetic_order": "none"}, "notes_on_the_results": {"notes": ["Every transition is moved up by 0.78 eV, which makes the least direct gap 3.85 eV, as in HSE06. That is also its band gap, to within 0.02 eV.", "The transition across r²SCAN+rVV10's least direct gap, at the zone-boundary point k = (0.5, 0.5, 0), is allowed: its Kane energy 2|p|²/m is 1.20 eV, as a mean over polarisations.", "Some polarisation reaches 1 per μm at 3.85 eV, and at 4.04 eV all of them do, a spread of 0.18 eV. The first polarisation lies at 25° from c and the last at 26° from b, 86° apart.", "Up to 11 eV, the mean ε₂, smoothed by 0.1 eV, has 5 peaks, of which the lowest in energy and the most prominent are 3.1 at 4.0 eV, 4.1 at 5.3 eV, 3.9 at 5.7 eV and 1.3 at 7.3 eV.", "The remaining notes are on the crystal's structure and ground state.", "Its volume ends 8% smaller than in the measured structure from which it began. The calculation leaves out thermal and zero-point expansion."]}, "run_times": {"this_property": ["HSE06 single point with band energies (56 atoms, 12 k-points, bands at 7 k-points): 21 s on 16 vCPUs (AMD EPYC).", "r²SCAN+rVV10 single point with independent-particle optics (56 atoms, 36 k-points, 233 bands, k·p interpolation between the k-points): 86 s on 16 vCPUs (Intel Xeon).", "r²SCAN+rVV10 single point with independent-particle optics (56 atoms, 36 k-points, 1 k-point for the optics, 80 empty bands): 18 s on 16 vCPUs (AMD EPYC).", "Together these used 33 vCPU-minutes."]}}